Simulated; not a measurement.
{"formula": "Sc6Sb5As", "space_group": "C2/m", "property": "orbital make-up of the electronic states", "method": {"name": "r²SCAN, with Löwdin's projections of the states", "program": "our DFT code", "known_error": "In our tests on 61 crystals, our DFT code and VASP agreed within 0.05 eV on a centre and 1 point on a share nine times in ten, but another choice of orbitals often changes a share by 10 to 60% of itself, and typically moves a centre by 0.1 eV, or by 0.3 for an early metal's d and 0.7 for a metal's p."}, "notes": ["Our DFT code projects the states on free atoms' orbitals, made orthogonal by Löwdin's method, and our own script averages over energy, so counts and shares are approximate.", "A shell's centre is the mean energy of the middle 80% of its filled states, over all its element's atoms, and its marks are the means around their 10% and 90% points. Its count includes its share of the bonds, so a formally empty shell has one too.", "Energies are from the Fermi level, and states are counted down to −17 eV. A shell may have gaps between its marks, so its centre is a mean and needn't be a level. Weight in a distant band can pull a mark far out, and the centre too.", "Densities of states are of both spins, and are converged to about 5%, except beside narrow peaks and in dips. Those at the Fermi level are averaged over about 0.1 eV, so beside a steep edge they take in its tail.", "The rest of the states lies in shells that aren't named, such as most elements' outer s, or in no orbital, as between the atoms. Most metals' empty p shells aren't projected on, so their neighbours' counts and shares take in part of that weight.", "The d shell of Sc is wide enough to take in part of the neighbours' states, so its weight in the filled states and at the Fermi level can be too high.", "These states are calculated without spin–orbit coupling, which would split Sb 5p."], "structure": {"cell": {"a": 7.125, "b": 12.324, "c": 7.126, "beta": 109.48}, "sites": [["Sc", "4i", 0.2623, 0, 0.7462], ["Sc", "8j", 0.2401, 0.3399, 0.7409], ["Sb", "2a", 0, 0, 0], ["Sb", "4g", 0, 0.3286, 0], ["Sb", "4h", 0, 0.1656, 0.5], ["As", "2d", 0, 0.5, 0.5]], "relaxed_in": "r²SCAN", "starting_structure": "a calculated one from the Alexandria database"}, "values": {"filled_shells": {"Sc 3d": {"electrons_per_atom": 1.8, "centre_eV": -2.24, "lower_mark_eV": null, "upper_mark_eV": -0.9}, "Sb 5s": {"electrons_per_atom": 1.6, "centre_eV": -9.34, "lower_mark_eV": -10.1, "upper_mark_eV": -8.0}, "Sb 5p": {"electrons_per_atom": 4.0, "centre_eV": -2.49, "lower_mark_eV": -4.1, "upper_mark_eV": -1.1}, "As 4s": {"electrons_per_atom": 1.6, "centre_eV": -10.93, "lower_mark_eV": -11.2, "upper_mark_eV": -9.6}, "As 4p": {"electrons_per_atom": 4.1, "centre_eV": -2.81, "lower_mark_eV": -4.1, "upper_mark_eV": -1.7}}, "states_at_the_fermi_level_per_eV_per_atom": 0.14, "mean_states_per_eV_per_atom_in_ranges_from_the_fermi_level": {"−1.5 to 0 eV": 0.37, "−0.3 to 0 eV": 0.13, "0 to 0.3 eV": 0.16, "0 to 1.5 eV": 0.5}, "shares_at_the_fermi_level_percent": {"Sc 3d": 67, "Sb 5p": 26, "As 4p": 3, "the rest": 4}, "states_at_the_fermi_level_per_eV_per_atom_of_its_element": {"Sc 3d": 0.19, "Sb 5s": 0.001, "Sb 5p": 0.088, "As 4s": 0.001, "As 4p": 0.051}}, "ground_state": {"method": "r²SCAN", "program": "our DFT code", "energy_above_hull_meV_per_atom": 16, "magnetic_order": "none"}, "notes_on_the_results": {"notes": ["Part of Sc 3d lies far down, among the s bands, which pull its lower mark down to −6.4 eV, so that isn't given as a value.", "Within 1.5 eV of the Fermi level the density of states, per eV and atom and averaged over about 0.1 eV, is highest (1.21) at the upper end of that range. Within 1.5 eV of the Fermi level it is lowest (0.13) at −0.30 eV."]}, "run_times": {"this_property": ["Our DFT code, r²SCAN single point with density of states (12 atoms, 6×6×6 k-mesh, 1,210-point k-mesh for the density of states): 59 s on 16 vCPUs (AMD EPYC)."]}}